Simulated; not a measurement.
{"step": "CH2NH2* → CHNH2* + H*", "face": "NbSi₂(10-12)", "about": "Part of a network of reactions for the thermal atomic layer deposition of NbSi2 on itself. The slab was cut from the crystal at rev-vdW-DF2's lattice (a = 4.810, c = 6.607 Å), and is 7.6 Å thick, with its lowest 52% of atoms held and Si outermost. In rev-vdW-DF2 it had the lowest surface energy, by only 1 to 3%, of 24 endings of 6 low-index faces that aren't polar, each in its smallest cell, at chemical potentials midway between those of the film's equilibria with its two neighbouring solids. In rev-vdW-DF2's tests of this slab with Cl, CO and an adatom, a finer k-mesh than the energies' moved an energy of adsorption by up to 0.006 eV (0.5%), a wider cell (where the site was the same) by 0.01 eV (1.0%), and more held layers by 0.03 eV (2.5%), where the percentages are of those energies' mean size.", "method": "Plane-wave PAW DFT in our DFT code. rev-vdW-DF2 made the structures and vibrations, from starts that learned potentials proposed, and r²SCAN+rVV10, optB88-vdW and RPBE are single points on those structures. optB88-vdW is close kin to rev-vdW-DF2, so their agreement shows little, and RPBE has no dispersion, so it binds large fragments too weakly. A star marks what is adsorbed. Each fragment is alone in its cell on a clean face, where a film that grows is crowded and rough. Energies are electronic, with no zero-point energy unless they say so. The slab is Nb27Si60, with its lowest 45 atoms held, in a cell of 1.53 nm² by 22.5 Å, with a dipole correction. Its k-mesh is 2×2 shifted for structures and 3×3 shifted for energies, which are extrapolated from a Gaussian smearing of 0.2 eV. Each energy had a search for lower electronic states. rev-vdW-DF2's also tested for a magnet, and the other methods have spin only where it found one. Wavenumbers are with the slab held still, so by the reduced mass the stretch of a bond to one of its atoms is too low, by up to about half where that atom is much the lighter. Reactants and products are each at their lowest found, and apart, from runs that aren't among those timed here. Atoms count as bonded within 1.22 times the sum of their covalent radii plus 0.1 Å, and hollows of different stacking aren't told apart.", "search": "The learned potential PET-MAD began 18 scans and 40 guesses with the bonds half made, and refined the lowest, which it also tried at 24 other places. Another learned potential climbed from 32 copies of the lowest tops. DFT tried 3 of the lowest paths, and a lower one may exist. Moves between sites and conformers are taken to be faster than the step. One calculator jumped between all these structures, which is the likely cause of any warning on its trajectory's energy.", "known_errors": ["Against 15 barriers of small molecules on Ru, Rh, Ir and NiAl, derived from measurements (three are those of functionals that match molecular beams, one of them RPBE), the mean absolute error was 0.41 eV (46% of the mean size) in rev-vdW-DF2, 0.50 (55%) in r²SCAN+rVV10, 0.35 (39%) in optB88-vdW and 0.16 (18%) in RPBE. On average rev-vdW-DF2 put the 7 from the gas 0.56 eV (77%) too low, the 5 splittings on the surface 0.29 eV (31%) too low and the 3 recombinations 0.28 eV (22%) too high. In rev-vdW-DF2, 29 differences between them of over 0.2 eV (0.87 on average) were 58% off, and 86% had the right sign. So rev-vdW-DF2 missed our pass mark (0.2 eV and 25%, with differences under 50% off and 85% right in sign). RPBE met it. Trends between faces are barely tested. No measured case had a halogen, a precursor or a large ligand, or was on Mo or a silicide.", "A random 162 steps were searched again on PET-MAD alone, about three times as hard and from another seed. In rev-vdW-DF2 its top was over 0.1 eV lower (about 14% of a typical barrier) in 24, and that much higher in 11. Only 10 of the lower ones were converged saddles that lead to the products, and those were at most 0.5 eV lower.", "As a test of the program alone, VASP made r²SCAN+rVV10 single points on the same structures for 1099 steps of smaller fragments without spin. Its barriers differed from our DFT code's by a mean 0.004 eV (0.6% of their mean size), and by at most 0.03."], "outcome": "The top is a saddle that was converged on DFT's forces, with a negative curvature along its mode. DFT relaxations from its two sides gave the structures before and after it. Those could stop at 0.05 eV/Å, so either may be a shelf and no true minimum.", "top_above_the_reactants_eV": {"rev-vdW-DF2": 1.11, "r²SCAN+rVV10": 1.19, "optB88-vdW": 1.15, "RPBE": 1.25, "range": "0.14 eV, 12% of their mean size (0.08 eV without RPBE)"}, "reaction_energy_eV": {"rev-vdW-DF2": 0.22, "r²SCAN+rVV10": 0.23, "optB88-vdW": 0.23, "RPBE": 0.4, "range": "0.18 eV, 67% of their mean size (0.01 eV without RPBE)", "signs": "agree"}, "rates": {"about": "By transition-state theory, at kT/h over the highest in free energy of the top and the two sides, with no tunnelling, diffusion or count of equivalent paths. Where two fragments meet, a constant is per site, and is to be multiplied by both coverages. The adsorbate's atoms vibrate harmonically on a rigid slab, with imaginary modes and those under 50 cm⁻¹ raised to that, which understates the entropy of what is loosely bound.", "°C": [200, 300, 400], "forward": {"rev-vdW-DF2_zero_point_change_to_the_top_eV": -0.18, "rev-vdW-DF2_prefactor_over_the_top_at_300_°C_per_s": "5.8e+12", "log10_rate_constant_per_s": {"rev-vdW-DF2": [2.8, 4.6, 5.9], "r²SCAN+rVV10": [1.9, 3.8, 5.2], "optB88-vdW": [2.3, 4.2, 5.5], "RPBE": [1.3, 3.3, 4.8], "range": [1.5, 1.3, 1.1], "range_without_RPBE": [0.9, 0.8, 0.7]}}, "backward": {"rev-vdW-DF2_zero_point_change_to_the_top_eV": -0.03, "rev-vdW-DF2_prefactor_over_the_top_at_300_°C_per_s": "9.4e+12", "log10_rate_constant_per_s": {"rev-vdW-DF2": [3.8, 5.5, 6.6], "r²SCAN+rVV10": [3.0, 4.8, 6.1], "optB88-vdW": [3.5, 5.2, 6.4], "RPBE": [4.2, 5.7, 6.8], "range": [1.2, 0.9, 0.7], "range_without_RPBE": [0.8, 0.7, 0.5]}}}, "in_rev-vdW-DF2": {"apart": {"CH2NH2*": "C to 1 Si; N to 1 Nb", "CHNH2*": "C to 2 Nb and 1 Si; N to 1 Nb", "H*": "H to 1 Nb and 1 Si"}, "along_the_path": {"before": {"eV_against_the_top_on_the_structures_mesh": -0.61, "parting_C1–H2_Å": 1.14, "bonded": "C to 1 Nb and 1 Si; H to 1 Nb; N to 1 Nb"}, "top": {"eV_against_the_top_on_the_structures_mesh": 0.0, "parting_C1–H2_Å": 1.7, "bonded": "C to 1 Nb and 1 Si; H to 1 Nb; N to 1 Nb"}, "after": {"eV_against_the_top_on_the_structures_mesh": -0.48, "parting_C1–H2_Å": 2.73, "bonded": "C to 2 Nb and 1 Si; H to 1 Nb and 1 Si; N to 1 Nb"}}, "at_the_top": {"bonds_to_the_slab_Å": {"C1–Si(s)": [1.89], "C1–Nb(s)": [2.47], "H2–Nb(s)": [1.89], "N4–Nb(s)": [2.3]}, "own_bonds_Å": {"C1–H3": 1.1, "C1–N4": 1.47, "N4–H5": 1.03, "N4–H6": 1.02}, "bader_charge_e": -1.04, "bader_charges_e": {"C1": -0.57, "H2": -0.19, "H3": 0.04, "N4": -1.08, "H5": 0.37, "H6": 0.38}, "work_function_eV": {"clean": 4.98, "with_it": 4.55}, "d_band_centre_of_the_bonded_atoms_when_clean_eV": 0.6, "largest_move_of_a_slab_atom_Å": 1.17, "wavenumbers_cm-1": "995i 141 291 316 415 496 564 609 916 946 1032 1119 1249 1502 1560 2949 3256 3398", "structure_Å": "C1 0.00 0.00 0.64; H2 0.29 1.57 0.04; H3 -0.46 0.46 1.52; N4 1.39 -0.42 0.86; H5 1.45 -1.41 1.14; H6 1.86 0.14 1.58; Nb(s) -0.64 1.03 -1.51; Si(s) -1.09 -1.36 -0.10; Nb(s) 2.48 -0.12 -1.15"}}, "doubts": ["Some of these results are doubtful; see the notes after them."], "notes_on_the_results": {"doubts": ["CHNH2* moves an atom of the slab by 1.05 Å, so it doesn't simply lie on the face as that was cut.", "The top moves an atom of the slab by 1.17 Å, so it doesn't simply lie on the face as that was cut."]}, "run_times": ["a search for a fragment's poses with the learned potential PET-MAD (93 atoms): 270 s on 16 vCPUs (AMD EPYC).", "a search for a step's saddles with the learned potential PET-MAD (93 atoms): 398 s on 16 vCPUs (AMD EPYC).", "rev-vdW-DF2 search for a saddle and its ends in our DFT code, with the learned potential PET-MAD choosing the steps, 2 runs (93 atoms): 560 to 793 s each on 16 vCPUs (Intel Xeon).", "rev-vdW-DF2 relaxation of a slab in our DFT code (87 atoms): 33 s on 16 vCPUs (AMD EPYC).", "rev-vdW-DF2 single point on a slab in our DFT code, with a search for lower electronic states, 3 runs (87 to 93 atoms): 16 to 506 s each on 16 vCPUs (AMD EPYC, Intel Xeon).", "r²SCAN+rVV10 single point on a slab in our DFT code, with a search for lower electronic states, 2 runs (87 to 93 atoms): 126 to 130 s each on 16 vCPUs (AMD EPYC).", "optB88-vdW single point on a slab in our DFT code, with a search for lower electronic states, 2 runs (87 to 93 atoms): 36 to 82 s each on 16 vCPUs (AMD EPYC, Intel Xeon).", "RPBE single point on a slab in our DFT code, with a search for lower electronic states, 2 runs (87 to 93 atoms): 31 to 49 s each on 16 vCPUs (AMD EPYC, Intel Xeon).", "searches for saddles and their ends with a learned potential, and not DFT (93 atoms): 25 s on one shared H100.", "rev-vdW-DF2 force constants of an adsorbate by finite differences in our DFT code (93 atoms): 785 s on 16 vCPUs (Intel Xeon)."]}